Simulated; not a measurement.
{"formula": "Cs2MnP2Se6", "space_group": "P2_1/c", "property": "effective masses", "method": {"name": "r²SCAN+rVV10 without spin–orbit coupling or phonons, as the bare bands' conductivity masses, averaged over each edge's carriers at 300 K", "program": "The DFT code and BoltzTraP2 26.3.1", "known_error": "We have no test on magnets or on bands as narrow as its holes', whose masses depend strongly on the functional, and whose real carriers often hop as small polarons."}, "notes": ["A carrier's mass is the harmonic mean over directions.", "The distance to the next band is the least at one k-point, among the states within 0.1 eV of the edge.", "The moments are held in their order, which a real crystal may have lost at 300 K. Another order, even of nearly the same energy, can halve or double a heavy mass.", "The remaining notes are on the crystal's structure and ground state.", "Without a U, the gap in r²SCAN+rVV10 of a compound with moments on an open d shell can be several times too narrow.", "r²SCAN+rVV10 can choose the wrong magnetic order, or give one to a crystal that really has none."], "values": {"electron_mass_mₑ": 2.2, "electron_masses_by_direction_mₑ": {"at 14° from a": 1.0, "along b": 3.4, "at 14° from the normal to the ab plane": 9.1}, "electron_density_of_states_mass_mₑ": 3.5, "effective_density_of_conduction_states_at_300_K_per_cm3": 1.6e+20, "distance_to_the_next_conduction_band_of_its_spin_eV": 0.0, "hole_mass_mₑ": 6.6, "hole_masses_by_direction_mₑ": {"at 16° from a": 4.0, "along b": 6.7, "at 16° from the normal to the ab plane": 20}, "hole_density_of_states_mass_mₑ": 7.6, "effective_density_of_valence_states_at_300_K_per_cm3": 5.3e+20, "distance_to_the_next_valence_band_of_its_spin_eV": 0.0}, "structure": {"cell": {"a": 6.405, "b": 12.955, "c": 9.927, "beta": 127.21}, "sites": [["Cs", "4e", 0.2776, 0.1707, 0.5237], ["Mn", "2a", 0, 0, 0], ["P", "4e", 0.3359, 0.5396, 0.3806], ["Se", "4e", 0.0197, 0.0742, 0.752], ["Se", "4e", 0.2259, 0.6692, 0.4668], ["Se", "4e", 0.4941, 0.08, 0.2465]], "relaxed_in": "r²SCAN+rVV10", "starting_structure": "a calculated one from the Materials Project"}, "ground_state": {"method": "r²SCAN+rVV10", "program": "dft", "energy_above_hull_meV_per_atom": 0, "magnetic_order": "antiferromagnetic"}, "notes_on_the_results": {"notes": ["The magnetic cell is twice as large as the crystal's primitive cell. That folds the bands, so the next band can be the same one, brought from another wavevector."]}, "run_times": {"this_property": ["r²SCAN+rVV10 single point with band energies, 9 runs (44 atoms, 32 k-points, spin-polarised): from 40 s (bands at 2 k-points) to 7.5 min (bands at 258 k-points) on 16 vCPUs (AMD EPYC), summing to 39 min.", "BoltzTraP2, band interpolation and Boltzmann transport (44 atoms, 22 bands, 427 irreducible k-points): 13 s on 4 vCPUs (AMD EPYC).", "Together these used 11 vCPU-hours."]}}